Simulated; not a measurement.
{"formula": "Mn5Sb4", "space_group": "I4/m", "property": "orbital make-up of the electronic states", "method": {"name": "r²SCAN, with Löwdin's projections of the states", "program": "our DFT code", "known_error": "In our tests on 61 crystals, our DFT code and VASP agreed within 0.05 eV on a centre and 1 point on a share nine times in ten, but another choice of orbitals often changes a share by 10 to 60% of itself, and typically moves a centre by 0.1 eV, or by 0.3 for an early metal's d and 0.7 for a metal's p."}, "notes": ["Our DFT code projects the states on free atoms' orbitals, made orthogonal by Löwdin's method, and our own script averages over energy, so counts and shares are approximate.", "A shell's centre is the mean energy of the middle 80% of its filled states, over all its element's atoms, and its marks are the means around their 10% and 90% points. Its count includes its share of the bonds, so a formally empty shell has one too.", "Energies are from the Fermi level, and states are counted down to −12 eV, or −17 for Sb 5s and Sb 5p. A shell may have gaps between its marks, so its centre is a mean and needn't be a level. Weight in a distant band can pull a mark far out, and the centre too.", "Densities of states are of both spins, and are converged to about 5%, except beside narrow peaks and in dips. Those at the Fermi level are averaged over about 0.1 eV, so beside a steep edge they take in its tail.", "The rest of the states lies in shells that aren't named, such as most elements' outer s, or in no orbital, as between the atoms. Most metals' empty p shells aren't projected on, so their neighbours' counts and shares take in part of that weight.", "These states are calculated without spin–orbit coupling, which would split Sb 5p.", "The remaining notes are on the crystal's structure and ground state.", "r²SCAN can give a metal moments that are too large, or that the real one lacks, and can choose the wrong order.", "r²SCAN's large moments on Mn made several metals' volumes over 5% too large in our tests."], "structure": {"cell": {"a": 10.09, "c": 3.976}, "sites": [["Mn", "2a", 0, 0, 0], ["Mn", "8h", 0.3133, 0.4049, 0], ["Sb", "8h", 0.0798, 0.2654, 0]], "relaxed_in": "r²SCAN", "starting_structure": "a calculated one from the Alexandria database"}, "values": {"filled_shells": {"Mn 3d": {"electrons_per_atom": 5.6, "centre_eV": -3.48, "lower_mark_eV": -4.6, "upper_mark_eV": -1.5}, "Sb 5s": {"electrons_per_atom": 1.8, "centre_eV": -9.58, "lower_mark_eV": -10.9, "upper_mark_eV": -4.7}, "Sb 5p": {"electrons_per_atom": 3.9, "centre_eV": -3.05, "lower_mark_eV": -5.3, "upper_mark_eV": -1.0}}, "states_at_the_fermi_level_per_eV_per_atom": 0.31, "mean_states_per_eV_per_atom_in_ranges_from_the_fermi_level": {"−1.5 to 0 eV": 0.45, "−0.3 to 0 eV": 0.31, "0 to 0.3 eV": 0.54, "0 to 1.5 eV": 0.84}, "shares_at_the_fermi_level_percent": {"Sb 5p": 45, "Mn 3d": 40, "Sb 5s": 3, "the rest": 13}, "states_at_the_fermi_level_per_eV_per_atom_of_its_element": {"Mn 3d": 0.22, "Sb 5s": 0.02, "Sb 5p": 0.31}}, "ground_state": {"method": "r²SCAN", "program": "our DFT code", "energy_above_hull_meV_per_atom": 68, "magnetic_order": "ferrimagnetic"}, "notes_on_the_results": {"notes": ["Within 1.5 eV of the Fermi level the density of states, per eV and atom and averaged over about 0.1 eV, is highest (1.23) at +1.20 eV. Within 1.5 eV of the Fermi level it is lowest (0.29) at −0.10 eV."]}, "run_times": {"this_property": ["Our DFT code, r²SCAN single point with density of states (9 atoms, 10×10×10 k-mesh, 18×18×18 k-mesh for the density of states, spin-polarised): 2.5 min on 16 vCPUs (AMD EPYC)."]}}